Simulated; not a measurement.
{"formula": "Mg2NiWO6", "space_group": "R3", "property": "Bader charges", "method": {"name": "r²SCAN+U (U = 2.4 eV on Ni and 3 eV on W), with Bader's analysis of the density", "program": "our DFT code", "known_error": "In our tests on over 100 crystals, our DFT code's and VASP's mean charges of an element differed by 0.01 e in the median, and by about 0.3 e at most, in perchlorates, where our DFT code's match a calculation with all the electrons."}, "notes": ["Sites are numbered by element in the order of the structure's list, and are given only where an element's atoms differ by 0.05 e or more.", "A Bader charge is not an oxidation state: in a salt it's usually smaller, and in an alloy it also counts how the atoms share the space.", "Our own script averages the atoms' charges, and gives any maximum of the density on a bond between two like atoms of a non-metal or metalloid to those atoms.", "The values leave out spin–orbit coupling.", "The remaining notes are on the crystal's structure and ground state.", "In our tests on oxides of divalent Mn or Ni, the gap in r²SCAN with a U was mostly too narrow, by up to 1.8 eV.", "With spin–orbit coupling a gap in r²SCAN+U is usually too narrow, so it needn't be nearer the real one than the gap without.", "r²SCAN+U can choose the wrong magnetic order, or give one to a crystal that really has none."], "values": {"mean_charges_e": {"Mg": 1.76, "Ni": 1.37, "W": 3.2, "O": -1.35}, "charges_of_unlike_sites_e": {"O1": -1.32, "O2": -1.38}, "mean_basin_volumes_Å3": {"Mg": 4.7, "Ni": 9.0, "W": 8.5, "O": 12.9}}, "structure": {"cell": {"a": 5.115, "c": 13.802}, "sites": [["Mg", "3a", 0, 0, 0], ["Mg", "3a", 0, 0, 0.5016], ["Ni", "3a", 0, 0, 0.2099], ["W", "3a", 0, 0, 0.7054], ["O", "9b", 0.0322, 0.3341, 0.7731], ["O", "9b", 0.0453, 0.6769, 0.2793]], "relaxed_in": "r²SCAN+U (U = 2.4 eV on Ni and 3 eV on W)", "starting_structure": "a calculated one from the Alexandria database"}, "ground_state": {"method": "r²SCAN+U", "program": "our DFT code", "energy_above_hull_meV_per_atom": 51, "magnetic_order": "antiferromagnetic"}, "run_times": {"this_property": ["Our DFT code, r²SCAN+U single point with Bader charges (20 atoms, 256 k-points, spin-polarised): 36 s on 16 vCPUs (AMD EPYC)."]}}